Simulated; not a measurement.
{"title": "Li dissolved in NiSi", "series": ["Guests in NiSi, between the sites", "Guests in NiSi, on the Ni site", "Guests in NiSi, on the Si site", "Li in silicides, between the sites", "Li in silicides, on a metal's site", "Li in silicides, on a non-metal's site"], "method": "Plane-wave PAW DFT in our DFT code, in a neutral periodic cell of the ideal crystal, of fixed size, at 0 K, with no zero-point energy or spin–orbit coupling. The learned potential PET-MAD-S 1.6 proposed starting structures, and gives none of the values. r²SCAN relaxed them with quicker settings: a 2×2×2 k-mesh, a smearing of 0.2 eV, coarser grids, larger cores for a host's late metals, and plane waves that fade out around 390 eV. r²SCAN's energies are single points at those structures, on a 6×6×6 mesh (interpolated from a coarser one) with that cutoff at 510 eV and a search for lower electronic and magnetic states, and are extrapolated from a smearing of 0.1 eV to none. PBEsol, RPBE and optB86b-vdW gave single points on the coarse mesh, with spin only where r²SCAN has moments and with those structures stretched to each one's own lattice, and take r²SCAN's correction for the mesh.", "definitions": "A solution energy is that of putting one guest atom in the crystal, and is positive where that costs energy. The guest comes from body-centred cubic Li. A removed host atom goes to a reservoir at either of two limits. Each is where the host meets that pure element (face-centred cubic Ni; diamond-cubic Si) or, if that comes first, where the other element's vacancies cost nothing. Each method has its own limits, which are named as in r²SCAN. These are outer bounds, which ignore antisites, the host's other compounds and any that the guest would form. A relaxation volume is by how much the defect would swell the crystal at a fixed shape (which the bulk modulus also assumes), from the cell's pressure. The strain energy is roughly what that swelling would take off the solution energy, and hasn't been taken off. A route's highest saddle includes the making of any vacancy, and so is its activation energy in equilibrium, along its easiest direction. Routes and sites that aren't listed aren't compared, and may be lower.", "known_errors": "These solution energies haven't been checked against measurements. Interstitials' barriers in compounds haven't been checked against measurements. In compounds, activation energies were on average 51% off the measured ones, and 9 of 10 were too high. That misses our mark for the values. In tests, a final mesh 1.6 times as dense moved 9 solution energies by 0.03 eV on average (0.9% of their size, and 0.06 eV at most). Cells of twice the size moved 15 solution energies by 0.05 eV on average (1.4% of their size, and 0.19 eV at most). VASP in our DFT code's place moved 9 solution energies by 0.01 eV on average (0.3% of their size, and 0.03 eV at most).", "host": {"name": "NiSi", "structure": "MnP type", "space_group": "Pnma (62)", "r²SCAN lattice constants, Å": [5.113, 3.343, 5.57], "r²SCAN bulk modulus, GPa": 182, "supercell": "96 sites, at least 11.14 Å from their images", "formation energy, eV per atom": {"r²SCAN": -0.47, "PBEsol": -0.59, "RPBE": -0.46, "optB86b-vdW": -0.49}, "r²SCAN mean Bader charges, e": {"Ni": -0.53, "Si": 0.53}, "r²SCAN chemical potentials, in eV from the pure elements'": {"Ni-rich": {"Ni": 0.0, "Si": -0.95}, "Si-rich": {"Ni": -0.95, "Si": 0.0}}}, "sites": {"on the Ni site": {"solution energy, eV": {"against pure Ni": {"r²SCAN": 1.77, "PBEsol": 1.76, "RPBE": 1.6, "optB86b-vdW": 1.62}, "Ni-rich": {"r²SCAN": 1.77, "PBEsol": 1.76, "RPBE": 1.6, "optB86b-vdW": 1.62}, "Si-rich": {"r²SCAN": 0.82, "PBEsol": 0.58, "RPBE": 0.68, "optB86b-vdW": 0.64}}, "agreement": "r²SCAN, PBEsol, RPBE and optB86b-vdW put its value against pure Ni from 1.60 to 1.77 eV, a spread of 10% of r²SCAN's value.", "in r²SCAN": {"guest's nearest atoms' distances, Å": {"Si": [2.33, 2.41, 2.42, 2.45, 2.45, 2.48], "Ni": [2.58, 2.6, 2.6, 2.74]}, "guest's Bader charge, e": 0.82, "guest's Bader volume, Å³": 2.7, "guest's moment, μB": 0.0, "relaxation volume, Å³": 3.0, "those distances in the perfect crystal, Å": {"Si": [2.26, 2.31, 2.31, 2.36, 2.39, 2.39], "Ni": [2.65, 2.65, 2.69, 2.69]}, "guest's distance from the site, Å": 0.16, "largest move of a host atom, Å": 0.11, "strain energy of the fixed cell, eV": 0.0, "atoms around the guest (x y z from it, Å)": "Si 1.82 0.00 1.45; Si -1.59 -1.75 0.47; Si -1.59 1.75 0.47; Si 1.06 1.65 -1.46; Si 1.06 -1.66 -1.46; Si -0.80 0.00 -2.35; Ni -2.45 0.00 -0.79; Ni 0.16 1.68 1.98; Ni 0.15 -1.68 1.98; Ni 2.62 0.00 -0.80; Ni 0.08 -3.27 -0.16; Ni 0.08 3.27 -0.16; Si -0.80 0.00 3.21"}}, "on the Si site": {"solution energy, eV": {"against pure Si": {"r²SCAN": 0.41, "PBEsol": 0.74, "RPBE": 0.36, "optB86b-vdW": 0.43}, "Ni-rich": {"r²SCAN": -0.54, "PBEsol": -0.44, "RPBE": -0.57, "optB86b-vdW": -0.55}, "Si-rich": {"r²SCAN": 0.41, "PBEsol": 0.74, "RPBE": 0.36, "optB86b-vdW": 0.43}}, "agreement": "r²SCAN, PBEsol, RPBE and optB86b-vdW put its value against pure Si from 0.36 to 0.74 eV, a spread of 93% of r²SCAN's value.", "in r²SCAN": {"guest's nearest atoms' distances, Å": {"Ni": [2.38, 2.38, 2.44, 2.46, 2.46, 2.57], "Si": [2.65, 2.65, 2.97, 2.97]}, "guest's Bader charge, e": 0.84, "guest's Bader volume, Å³": 3.0, "guest's moment, μB": 0.0, "relaxation volume, Å³": -0.6, "those distances in the perfect crystal, Å": {"Ni": [2.26, 2.31, 2.31, 2.36, 2.39, 2.39], "Si": [2.65, 2.65]}, "guest's distance from the site, Å": 0.19, "largest move of a host atom, Å": 0.18, "strain energy of the fixed cell, eV": 0.0, "atoms around the guest (x y z from it, Å)": "Ni 1.02 1.82 -1.14; Ni 1.02 -1.82 -1.14; Ni -1.73 0.00 1.73; Ni -1.66 1.77 -0.41; Ni -1.65 -1.77 -0.41; Ni 0.89 0.00 2.41; Si 1.77 1.65 1.09; Si 1.76 -1.66 1.09; Si -2.51 0.00 -1.58; Si 2.49 0.00 -1.62; Si -0.72 -1.68 -2.55; Si -0.72 1.68 -2.55; Ni 0.86 0.00 -3.16; Si -0.01 3.31 0.21; Si -0.01 -3.31 0.21; Si -0.70 -1.64 2.93; Si -0.70 1.64 2.93"}}, "added, as an interstitial": {"solution energy, eV": {"r²SCAN": 1.62, "PBEsol": 1.54, "RPBE": 1.5, "optB86b-vdW": 1.48}, "agreement": "r²SCAN, PBEsol, RPBE and optB86b-vdW put it from 1.48 to 1.62 eV, a spread of 9% of r²SCAN's value.", "in r²SCAN": {"form": "The guest lies off the sites, 1.89 Å from the nearest.", "guest's nearest atoms' distances, Å": {"Si": [2.13, 2.15, 2.15, 2.22], "Ni": [2.16, 2.3, 2.3, 2.34, 2.34, 2.48]}, "guest's Bader charge, e": 0.77, "guest's Bader volume, Å³": 2.2, "guest's moment, μB": 0.0, "relaxation volume, Å³": 9.5, "atoms around the guest (x y z from it, Å)": "Si 0.60 0.00 2.04; Si -0.20 -1.84 -1.08; Si -0.19 1.85 -1.08; Ni 1.42 0.00 -1.63; Si -2.22 0.00 0.00; Ni 1.46 1.69 0.57; Ni 1.45 -1.69 0.57; Ni -1.10 -1.66 1.22; Ni -1.10 1.66 1.22; Ni -1.15 0.00 -2.20; Si 3.04 0.00 -0.04", "strain energy of the fixed cell, eV": 0.04}}}, "compared": {"Ni-rich": {"lowest of these sites": {"r²SCAN": "Si site", "PBEsol": "Si site", "RPBE": "Si site", "optB86b-vdW": "Si site"}, "each route's highest saddle over the guest on its lowest site, eV": {"as an interstitial": {"r²SCAN": 3.39, "PBEsol": 3.34, "RPBE": 3.22, "optB86b-vdW": 3.33}, "by Si vacancies": {"r²SCAN": 1.99, "PBEsol": 2.16, "RPBE": 1.78, "optB86b-vdW": 2.02}}, "lowest of these routes": {"r²SCAN": "by Si vacancies", "PBEsol": "by Si vacancies", "RPBE": "by Si vacancies", "optB86b-vdW": "by Si vacancies"}}, "Si-rich": {"lowest of these sites": {"r²SCAN": "Si site", "PBEsol": "Ni site", "RPBE": "Si site", "optB86b-vdW": "Si site"}, "each route's highest saddle over the guest on its lowest site, eV": {"as an interstitial": {"r²SCAN": 2.45, "PBEsol": 2.31, "RPBE": 2.29, "optB86b-vdW": 2.35}, "by Si vacancies": {"r²SCAN": 2.94, "PBEsol": 3.5, "RPBE": 2.71, "optB86b-vdW": 3.0}}, "lowest of these routes": {"r²SCAN": "as an interstitial", "PBEsol": "as an interstitial", "RPBE": "as an interstitial", "optB86b-vdW": "as an interstitial"}}}, "run_times": ["r²SCAN relaxation of the perfect supercell, in our DFT code (96 atoms): 26 s on 16 vCPUs (AMD EPYC).", "r²SCAN single points at the full cutoff, on the fine mesh with a search for lower electronic states, and on the coarse mesh, in our DFT code, 7 runs (96 to 97 atoms): 895 to 1,072 s each on 16 vCPUs (AMD EPYC, Intel Xeon).", "single points in PBEsol, RPBE, optB86b-vdW, in our DFT code, 4 runs (96 to 97 atoms): 66 to 796 s each on 8 vCPUs (AMD EPYC, Intel Xeon).", "relaxations of a reference crystal or molecule in each functional, in our DFT code, 8 runs (1 to 8 atoms): 4 to 66 s each on 8 vCPUs (AMD EPYC).", "a search for single sites' forms with the learned potential PET-MAD-S 1.6, which only proposes structures, 2 runs (96 atoms): 137 to 161 s each on 4 vCPUs (AMD EPYC).", "r²SCAN relaxations of one site, in our DFT code, 2 runs (96 atoms): 46 to 59 s each on 8 vCPUs (AMD EPYC, Intel Xeon).", "a search for forms and paths with the learned potential PET-MAD-S 1.6, which only proposes structures (97 atoms): 759 s on 8 vCPUs (AMD EPYC).", "a stretch of the search for the lowest path, which is many r²SCAN relaxations and elastic bands, in our DFT code (97 atoms): 1,547 s on 16 vCPUs (AMD EPYC)."]}